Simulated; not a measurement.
{"formula": "Zr2TiAgN", "space_group": "P4/mmm", "property": "electric field gradients and quadrupole couplings", "method": {"name": "r²SCAN", "program": "dft", "known_error": "In our tests on 74 crystals, none a known magnet or with a U, 83 quadrupole couplings lay typically 10% from the measured ones, but small ones can be far off, and in four salts with nearly degenerate d orbitals Fe's Mössbauer splittings were mostly 1.6 to 3 times too large."}, "notes": ["The gradients are for atoms at rest. Vzz is the tensor's principal value of largest size. A coupling is the size of eQVzz/h, for the isotope's tabulated quadrupole moment Q (Stone, IAEA, INDC(NDS)-0833, 2021).", "The gradients are those of the magnetic state, whose order, uneven filling of the orbitals or slight distortion can give a site a gradient or an asymmetry that the structure's symmetry forbids. Where it makes a site's atoms differ, the largest is given. An NQR line leaves out the hyperfine field of that order, which would split it.", "The remaining notes are on the crystal's structure and ground state.", "r²SCAN can give a metal moments that are too large, or that the real one lacks, and can choose the wrong order."], "caution": "Some of these results are doubtful; see the notes after them.", "structure": {"cell": {"a": 4.5, "c": 4.102}, "sites": [["Zr", "2e", 0, 0.5, 0.5], ["Ti", "1a", 0, 0, 0], ["Ag", "1c", 0.5, 0.5, 0], ["N", "1b", 0, 0, 0.5]], "relaxed_in": "r²SCAN", "starting_structure": "a calculated one from the Alexandria database"}, "values": {"sites": {"Zr": {"Vzz_1e21_V_per_m2": -11.6, "asymmetry": 0.11, "isotope": "91Zr", "quadrupole_coupling_size_MHz": 49.6, "highest_NQR_line_MHz": 14.8}, "Ti": {"Vzz_1e21_V_per_m2": -9.13, "asymmetry": 0.0, "isotope": "49Ti", "quadrupole_coupling_size_MHz": 54.5, "highest_NQR_line_MHz": 11.7}, "Ag": {"Vzz_1e21_V_per_m2": -2.61, "asymmetry": 0.32}, "N": {"Vzz_1e21_V_per_m2": -0.97, "asymmetry": 0.08, "Vzz_axis": "along c (towards a neighbouring Ti)", "isotope": "14N", "quadrupole_coupling_size_MHz": 0.482, "highest_NQR_line_MHz": 0.371}}}, "ground_state": {"method": "r²SCAN", "program": "dft", "energy_above_hull_meV_per_atom": 52, "magnetic_order": "antiferromagnetic"}, "notes_on_the_results": {"notes": ["By Löwdin's projections, N's p orbital along the axis of Vzz holds 1.44 electrons, and the two across it 1.41 each on average. These counts move charge from anions to cations, so they compare only between sites with like neighbours, and to about 0.03 electron. In our tests an imbalance of under 0.2 electron followed the gradient poorly.", "At Zr, Ti and Ag, a coarser mesh of k-points may change the gradient by up to a quarter, or by 0.04 × 10²¹ V/m² where it is small."]}, "run_times": {"this_property": ["r²SCAN single point with electric field gradients, 2 runs (10 atoms, spin-polarised): 31 s (1,100 k-points) and 64 s (2,448 k-points) on 16 vCPUs (AMD EPYC).", "r²SCAN single point (10 atoms, 512 k-points, spin-polarised): 23 s on 16 vCPUs (AMD EPYC).", "Together these used 31 vCPU-minutes."]}}